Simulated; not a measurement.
{"film": "amorphous Ga₂O₃", "defect": "an oxygen vacancy", "method": "Plane-wave PAW DFT in VASP 6.6.1, with the potentials In_d, Ga_d_GW, Zn, O and H, at 450 eV, in a periodic amorphous cell of about 72 metal atoms, made self-consistent at the one k-point (¼, ¼, ¼). Each run begins with a rough one in PBEsol, which in a charged cell gives a BRMIX warning, as it starts from neutral atoms. Every run is a single point at a structure that r²SCAN relaxed in our DFT code, in a cell that a learned potential had quenched. A defect's structure is a minimum from a search about one site. It needn't be the lowest there, nor its charge the stable one. The cell has one defect for about 100 O, and a uniform background cancels any charge. Its O are matched to the perfect film's by the least movement, which also names any vacant site, and a distance from the defect is from the nearest of that site and its H. r²SCAN and LAK are meta-GGAs, and HSE06 is a screened hybrid. A quadrupole coupling, as NMR sees it, is C_Q = eQV_zz/h, where V_zz is the largest principal value in size of the electric field gradient at the nucleus, with the atoms at rest and no spin. η is that tensor's asymmetry, from 0 to 1, and near 1 the sign of C_Q means little. Q is 2.85783 for ²H, −25.58 for ¹⁷O, 772 for ¹¹⁵In, 107 for ⁷¹Ga and 122 for ⁶⁷Zn, in mb (Pyykkö, Mol. Phys. 116, 1328, 2018), the last good to 8%. The cores are frozen, so their polarisation is left out. The atoms described are any H, any hydroxyl's O, the nearest metal to any H on metal and, where electrons are trapped, the nearby metal or pair of metals whose spheres gain most s electrons in r²SCAN. Beside an H, those must also match the metals that hold the electrons in our DFT code. If that leaves no O or no metal, the most changed one is added, which is that within 4 Å whose 1s level the defect moves most, up or down. In, Ga and Zn count as bonded to O within 2.65, 2.35 and 2.5 Å, and to H within 2.45, 2.2 and 2.25, and H to O within 1.3.", "film's_making": "The film is modelled by 8 cubic, periodic and stoichiometric cells of 180 atoms, with no surface and no hydrogen of their own. A learned potential cooled each from a melt, at 10 K/ps from 1,900 to 700 K, at no pressure. r²SCAN relaxed the cells to zero pressure, though a cube keeps a shear stress of about 1 GPa, and aged them: it put a vacancy (neutral, and +2) or a proton at each O, or a hydride beside each metal atom, relaxed, undid that and relaxed again, and kept any form that was over 0.04 eV lower with no O–O or metal–metal bond. A wider search can still find lower ones. A sputtered or ALD film isn't made so, and its structure may differ.", "known_errors": "Against PySCF's r²SCAN with all electrons in 11 small molecules, the gradients at In, Ga and Zn were on average 10 to 12% too small with the usual potentials, and 2 to 4% with semicore ones, which free the next s and p shells. With either they were about 4% too small at O, and 3% too large at H. In four cells of amorphous InGaZnO₄, semicore potentials raised In's by 10%, Ga's by 9% and Zn's by 4%. No value here is corrected for that. In five defects' cells with the usual potentials, a cutoff of 600 eV or four k-points moved an element's in r²SCAN by under 1% on average. No larger cell was tried, and no second code has repeated a film.", "lab_check": "Against seven measured couplings of Zn, Ga and O in crystalline oxides and hydroxides, r²SCAN's median miss was 20%, which misses our bar of 15%, LAK's 20% and HSE06's 18%. r²SCAN's were 20 to 26% too small at three Ga, 43% at the one Zn, and up to 17% too large at three O. With semicore potentials, which we tried afterwards, its median miss was 18%. We found none at In or H, or in a film.", "series": "Quadrupole couplings: oxygen vacancies in amorphous Ga₂O₃", "cell": {"name": "cell 1, site 108", "atoms_with_no_defect": "Ga72 O108", "side_Å": 12.95, "film's_density_g/cm³": 5.26}, "charge": "+2", "metals_about_the_vacant_site_in_the_perfect_film": "Ga3", "atoms_within_4_Å_of_the_defect_or_described_below,_by_their_numbers_in_this_cell,_xyz_in_Å": "the vacant site: 0.00 0.00 0.00; O 149: -1.76 -0.65 1.41; O 108: -1.84 -0.63 -1.60; Ga 55: -2.00 -1.67 -0.11; O 112: 1.84 -1.84 0.45; O 130: 1.18 2.53 0.03; Ga 66: 2.43 -0.41 1.40; Ga 33: -0.55 2.74 -0.54; Ga 28: -0.77 0.31 -2.87; O 119: -1.43 2.52 1.08; O 109: -0.86 2.01 -2.18; O 129: 1.69 0.85 2.52; Ga 67: -2.21 1.09 2.08; O 121: 3.30 0.66 0.21; O 89: -1.07 -3.26 -0.04; Ga 70: 1.75 2.50 1.76; Ga 61: -1.14 -1.69 2.88; O 146: -0.78 0.44 3.41; O 144: 0.59 -2.24 2.80; O 168: 1.99 2.05 -2.47; Ga 52: 2.95 -2.15 -1.10; O 99: 2.96 -0.70 -2.32; O 91: 0.10 -0.94 -3.87", "about_this_form": ["A wider search in r²SCAN has since found a lower form at this site and charge."], "nuclei": [{"nucleus": "¹⁷O of atom 112", "is": "the most changed O within 4 Å", "neighbours_(and_how_many_O_each_metal_has)": "Ga at 1.82 Å (4 O), Ga at 1.91 Å (5 O), Ga at 1.93 Å (5 O)", "from_the_defect_Å": 2.64, "in_the_perfect_film": "Ga at 1.81 Å (4 O), Ga at 1.84 Å (5 O), Ga at 1.90 Å (5 O)", "moved_from_there_Å": 0.17, "in_the_perfect_film_in_r²SCAN": {"C_Q_MHz": 6.09, "η": 0.21}, "C_Q_MHz": {"r²SCAN": 4.86, "LAK": 4.51, "HSE06": 5.0}, "η": {"r²SCAN": 0.16, "LAK": 0.16, "HSE06": 0.15}}, {"nucleus": "⁷¹Ga of atom 33", "is": "the most changed metal within 4 Å", "neighbours": "O at 1.82, 1.84, 1.86 and 1.91 Å; nearest metal Ga at 2.97 Å", "from_the_defect_Å": 2.85, "in_the_perfect_film": "O at 1.83, 1.85, 1.85 and 1.87 Å; nearest metal Ga at 2.98 Å", "moved_from_there_Å": 1.0, "in_the_perfect_film_in_r²SCAN": {"C_Q_MHz": -12.9, "η": 0.69}, "C_Q_MHz": {"r²SCAN": -19.3, "LAK": -19.2, "HSE06": -20.1}, "η": {"r²SCAN": 0.95, "LAK": 0.96, "HSE06": 0.94}}], "other_atoms_within_4_Å": {"columns": "the atom (and its neighbours), its distance from the defect in Å, C_Q in MHz in the perfect film in r²SCAN, the same here in r²SCAN, LAK and HSE06, and η here in r²SCAN", "rows": ["O 149 (Ga3) 2.34 6.84 6.12 5.71 6.32 0.32", "O 108 (Ga3) 2.52 5.28 6.12 5.74 6.30 0.56", "Ga 55 (4 O, was 5 O) 2.61 21.5 12.1 12.3 12.5 0.31", "O 130 (Ga3) 2.79 6.02 5.46 5.09 5.66 0.10", "Ga 66 (4 O) 2.83 22.4 -17.7 -17.7 -18.3 0.21", "Ga 28 (4 O) 2.99 -25.5 -27.7 -27.8 -28.9 0.24", "O 119 (Ga3) 3.09 6.70 7.19 6.79 7.35 0.51", "O 109 (Ga3) 3.09 6.82 6.52 6.13 6.63 0.30", "O 129 (Ga3) 3.15 5.36 5.84 5.44 6.04 0.13", "Ga 67 (5 O) 3.22 7.5 -7.7 -7.7 -8.0 0.55", "O 121 (Ga3) 3.37 4.04 3.36 3.22 3.46 0.55", "O 89 (Ga3) 3.43 6.12 5.70 5.36 5.90 0.63", "Ga 70 (4 O) 3.52 -6.1 6.2 6.1 6.4 0.98", "Ga 61 (5 O, was 4 O) 3.53 14.1 14.3 14.5 14.9 0.43", "O 146 (Ga4, was Ga3) 3.53 -4.03 -3.93 -3.75 -4.04 0.42", "O 144 (Ga3) 3.64 4.79 4.68 4.44 4.81 0.69", "O 168 (Ga3) 3.78 5.21 4.89 4.67 4.97 0.67", "Ga 52 (5 O) 3.81 12.4 11.5 11.5 11.6 0.90", "O 99 (Ga3) 3.83 5.38 5.49 5.17 5.66 0.60", "O 91 (Ga3) 3.98 5.74 5.90 5.55 6.05 0.77"]}, "run_times": ["r²SCAN ground state, with core levels and field gradients, in VASP, 2 runs (179 to 180 atoms): 492 to 886 s each on 16 vCPUs (AMD EPYC).", "LAK ground state, with core levels and field gradients, in VASP (179 atoms): 631 s on 16 vCPUs (Intel Xeon).", "HSE06 ground state, with core levels and field gradients, in VASP (179 atoms): 3,387 s on 16 vCPUs (AMD EPYC)."]}